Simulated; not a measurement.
{"formula": "HoPtBi", "space_group": "F-43m", "property": "Seebeck coefficient against doping and temperature", "of": {"carriers": "holes"}, "method": {"name": "Boltzmann equation at a constant relaxation time, on r²SCAN's bands with spin–orbit coupling", "program": "VASP 6.6.1 and BoltzTraP2 26.3.1", "known_error": "In our tests on six undoped semimetals at 300 K, it had the wrong sign in four, and missed the measured coefficients by 9 to 177 μV/K. In later tests with our DFT code on ScAs and WSi₂, whose bands overlap by over 1 eV, it had the right signs, and missed their small coefficients by up to 7 μV/K. Our only test on a doped crystal whose bands overlap by over 0.1 eV in r²SCAN was Cu₃SbSe₄, which is really a semiconductor, and there it missed measured coefficients by up to 340 μV/K."}, "notes": ["The bands are VASP's, with its own PAW files, since our DFT code can't give spin–orbit coupling with the PAW files that we made to hold 4f in the core. So their gap without the coupling can differ from the ground state's.", "BoltzTraP2 interpolated the bands from 234 k-points that symmetry leaves distinct, and misses further points near the edges by about 1 meV.", "Each mass is that of one parabolic band with as many holes and the same conductivity or Seebeck coefficient. Those are of the holes alone, and count the undoped crystal's own among them.", "While one sign of carrier conducts, the coefficient depends on how the relaxation time changes with energy, and not on its length. The second set of values has scattering in proportion to the density of states, which in doped crystals missed measurements by more, nearly always falling short, and sometimes had the wrong sign. Among undoped semimetals it had the measured sign in CoSi, NbP, NbAs, TaAs and ScAs, but on r²SCAN's bands not in Fe₂VAl.", "Doping only moves the Fermi level in the static crystal's bands, which is crude at 10²¹ per cm³. Phonon drag and polarons are left out, and whether the crystal can be so doped or so heated isn't calculated.", "The remaining notes are on the crystal's structure and ground state.", "Ho is calculated as trivalent, with its 4f electrons held in the core, so their moment and levels are left out. Its PAW file is pslibrary's, regenerated with an added f projector that was set by agreement with VASP.", "The ground state's values with spin–orbit coupling are our DFT code's without it, plus the changes that VASP finds in r²SCAN, since our DFT code can't add it with our PAW files that hold 4f electrons in the core."], "caution": "Some of these results are doubtful; see the notes after them.", "structure": {"cell": {"a": 6.668}, "sites": [["Ho", "4a", 0, 0, 0], ["Pt", "4c", 0.25, 0.25, 0.25], ["Bi", "4b", 0.5, 0.5, 0.5]], "relaxed_in": "r²SCAN", "starting_structure": "a calculated one from the Materials Project"}, "values": {"net_doping_per_cm3": [1e+18, 1e+19, 1e+20, 1e+21], "seebeck_coefficient_microvolt_per_K": {"300 K": [-62, -46, 43, null], "600 K": [-60, -48, 56, null], "900 K": [-57, -49, 34, null]}, "seebeck_coefficient_with_scattering_by_density_of_states_microvolt_per_K": {"300 K": [11, 16, 11, null], "600 K": [16, 18, 21, null], "900 K": [15, 16, 22, null]}, "conductivity_over_relaxation_time_1e18_per_ohm_m_s": {"300 K": [6.2, 5.7, 9.8, null], "600 K": [8.8, 8.6, 10, null], "900 K": [12, 12, 13, null]}, "undoped_seebeck_coefficient_microvolt_per_K": {"300 K": -64, "600 K": -61, "900 K": -58}, "undoped_seebeck_coefficient_with_scattering_by_density_of_states_microvolt_per_K": {"300 K": 10, "600 K": 16, "900 K": 14}, "undoped_conductivity_over_relaxation_time_1e18_per_ohm_m_s": {"300 K": 6.3, "600 K": 8.9, "900 K": 12}, "undoped_carriers_of_each_sign_per_cm3": {"300 K": 1.8e+19, "600 K": 3.5e+19, "900 K": 6.1e+19}, "fermi_level_below_the_valence_band_top_eV": {"300 K": [0.08, 0.1, 0.23, null], "600 K": [0.11, 0.12, 0.22, null], "900 K": [0.13, 0.13, 0.22, null]}, "conductivity_mass_in_electron_masses": {"300 K": [0.21, 0.22, 0.29, null], "600 K": [0.26, 0.26, 0.31, null], "900 K": [0.3, 0.31, 0.34, null]}, "seebeck_mass_in_electron_masses": {"300 K": [0.29, 0.29, 0.32, null], "600 K": [0.31, 0.31, 0.34, null], "900 K": [0.34, 0.35, 0.37, null]}, "highest_power_factor_over_relaxation_time_1e10_W_per_m_K2_s": {"300 K": 1.8, "600 K": 6.4, "900 K": 15}, "doping_at_that_power_factor_per_cm3": {"300 K": 1e+20, "600 K": 8e+20, "900 K": 8e+20}, "seebeck_coefficient_at_that_power_factor_microvolt_per_K": {"300 K": 42, "600 K": 39, "900 K": 59}, "overlap_of_these_bands_eV": 0.11}, "ground_state": {"method": "r²SCAN", "program": "our DFT code", "energy_above_hull_meV_per_atom": 0, "magnetic_order_without_4f_moments": "none"}, "notes_on_the_results": {"notes": ["The undoped crystal's own electrons and holes change the coefficient by 10 μV/K or more up to 10¹⁹ per cm³ at 300 K, up to 10²⁰ at 600 K and up to 10²⁰ at 900 K, and the second set's often at heavier doping and lower temperature too. Those values, of which some even have their sign reversed, hang on the overlap, and on giving electrons and holes the same relaxation time. In our DFT code and without spin–orbit coupling, HSE06 gives these bands no gap.", "The bands have an overlap of 0.11 eV, against a gap or overlap of under 0.05 eV without spin–orbit coupling. A narrow gap or an overlap can change much with the method, and these results with it. The 4f electrons of Ho are held in the core. That leaves out their moments, which would scatter the carriers, and their levels, which may lie in the gap and trap them.", "Within 0.3 eV of their top, the valence bands have maxima at Γ (one valley).", "If the real crystal has a gap, even HSE06 may leave it too narrow or closed, since the structure was relaxed without one, which can move the bonds that set it.", "The undoped values hang on the overlap, and the coefficient above all on the assumption that electrons and holes have the same relaxation time. At 300, 600 and 900 K the two sets disagree even in its sign, so the bands alone don't settle it.", "A null Seebeck coefficient at one doping is where the Fermi level would lie over 0.5 eV beyond the overlap, which wasn't calculated.", "The highest power factor is sought among the dopings of 10¹⁷ to 10²¹ per cm³ that give the coefficient the carriers' own sign, and leave the Fermi level within 0.5 eV of the overlap. At 600 and 900 K it is still rising at one of those limits. At 300, 600 and 900 K its coefficient is under 100 μV/K in size, so the carriers' own conduction of heat would leave a poor thermoelectric.", "The remaining notes are on the crystal's structure and ground state.", "The ground state's bands, in r²SCAN, touch or overlap only slightly, and that functional can close a real gap."]}, "run_times": {"this_property": ["VASP, r²SCAN single point, 2 runs (3 atoms): 15 s (4×4×4 k-mesh, light settings) and 48 s (11×11×11 k-mesh) on 4 vCPUs (Intel Xeon).", "VASP, r²SCAN single point with band energies (3 atoms, 9×9×9 k-mesh, bands at 243 k-points): 2.2 min on 4 vCPUs (Intel Xeon).", "VASP, r²SCAN+SOC single point with band energies, 4 runs (3 atoms, 9×9×9 k-mesh): from 2.7 min (bands at 29 k-points) to 5.0 min (bands at 101 k-points) on 16 vCPUs (AMD EPYC), summing to 17 min.", "BoltzTraP2, band interpolation and Boltzmann transport (3 atoms, 10 bands, 234 irreducible k-points): 17 s on 4 vCPUs (AMD EPYC).", "BoltzTraP2, band interpolation and search for valleys (3 atoms, 10 bands, 234 irreducible k-points): 17 s on 4 vCPUs (AMD EPYC).", "Together these used 4.7 vCPU-hours."]}}